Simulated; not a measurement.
{"formula": "CuMgGe2O6", "space_group": "C2/c", "property": "magnetic ground state among collinear orders", "method": {"name": "r²SCAN", "program": "dft", "known_error": "On insulators without a U in our tests, it told rightly whether a magnet has a net moment or is an antiferromagnet in 124 of 135, missed measured ordered moments by 0.4 μB on average, and gave an order to 9 of 22 that really have none. Its competing phases and elements may have used one too. Put on one zero, their energies agreed within 0.13 meV per atom in nine of ten, but about one magnetic run in fifty ended in another state."}, "notes": ["The moments are spins alone, and a site's is that within a sphere whose radius is about 0.4 of its atom's shortest bond.", "A label such as O1 counts that element's sites, in the structure's order."], "caution": "Some of these results are doubtful; see the notes after them.", "values": {"magnetic_order": "antiferromagnetic", "kind_of_order_is_decided_in_this_method": true, "net_moment_μB_per_formula_unit": 0.0, "site_moments_μB": {"Cu": [0.7, -0.7], "O1": [0.06, -0.06], "O2": [0.03, -0.03]}, "list_of_orders": [{"order": "spins opposed in half of the Cu–Cu pairs at 4.95 Å and none at 5.16 Å", "energy_meV_per_magnetic_atom": -1.5}, {"order": "spins opposed in 1/4 of the Cu–Cu pairs at 4.95 Å and all at 5.16 Å", "energy_meV_per_magnetic_atom": -1.5}, {"order": "the ground state's order (spins opposed in all of the Cu–Cu pairs at 4.95 Å and none at 5.16 Å)", "energy_meV_per_magnetic_atom": -1.4}, {"order": "spins opposed in 3/4 of the Cu–Cu pairs at 4.95 Å and none at 5.16 Å", "energy_meV_per_magnetic_atom": -0.9}, {"order": "parallel spins", "energy_meV_per_magnetic_atom": 0}]}, "structure": {"cell": {"a": 9.754, "b": 9.026, "c": 5.156, "beta": 103.87}, "sites": [["Cu", "4e", 0, 0.2335, 0.25], ["Mg", "4e", 0, 0.592, 0.25], ["Ge", "8f", 0.199, 0.093, 0.7704], ["O", "8f", 0.115, 0.2469, 0.6068], ["O", "8f", 0.1175, 0.4131, 0.1343], ["O", "8f", 0.1391, 0.0667, 0.0694]], "relaxed_in": "r²SCAN", "starting_structure": "a calculated one from the Alexandria database"}, "ground_state": {"method": "r²SCAN", "program": "dft", "energy_above_hull_meV_per_atom": 34}, "notes_on_the_results": {"notes": ["By their coarse meshes of k-points, the list's energies can be several meV off.", "Spins are opposed in all of the Cu–Cu pairs at 4.95 Å and in none at 5.16 Å. The spins form alternating (110) layers, 3.0 to 3.5 Å apart.", "This is the lowest state found from 11 collinear starts. The list's distances and energies, per Cu, are from rougher runs with fewer k-points, on the structure relaxed from parallel spins. With the full k-points, and relaxed only where that promised a gain, this state lies 1.4 meV per Cu below parallel spins. Relaxing this order promised next to no gain, so its structure is the one to which the parallel start relaxed. The order that is lowest in the list has no final run to set against this one, so the pattern of the opposed spins is in doubt. The list leaves out further states, from −0.7 up.", "Without a U, the gap in r²SCAN of a compound with moments on an open d shell can be several times too narrow."]}}